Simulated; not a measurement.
{"formula": "Bi4HgSeS6", "space_group": "C2/m", "property": "effective masses", "method": {"name": "r²SCAN+rVV10 without spin–orbit coupling or phonons, as the bare bands' conductivity masses, averaged over each edge's carriers at 300 K", "program": "The DFT code and BoltzTraP2 26.3.1"}, "notes": ["A carrier's mass is the harmonic mean over directions.", "The distance to the next band is the least at one k-point, among the states within 0.1 eV of the edge.", "Spin–orbit coupling on its heavy atoms can change the masses markedly.", "Coordinates of k are in the reciprocal axes of the conventional cell.", "The remaining notes are on the crystal's structure and ground state.", "The ground state's two gaps alone don't show whether spin–orbit coupling has inverted the bands.", "Without spin–orbit coupling, the gap in r²SCAN+rVV10 of a compound of Pb, Bi or Po can be far wider than the real one, as it is in PbTe and Bi₂Te₃.", "With spin–orbit coupling a gap in r²SCAN+rVV10 is usually too narrow, unless the bands are inverted, so it needn't be nearer the real one than the gap without."], "caution": "Some of these results are doubtful; see the notes after them.", "structure": {"cell": {"a": 13.667, "b": 4.063, "c": 11.621, "beta": 106.15}, "sites": [["Bi", "4i", 0.1241, 0, 0.4231], ["Bi", "4i", 0.3155, 0, 0.1583], ["Hg", "2a", 0, 0, 0], ["Se", "2d", 0, 0.5, 0.5], ["S", "4i", 0.0349, 0, 0.8088], ["S", "4i", 0.2613, 0, 0.6419], ["S", "4i", 0.3285, 0, 0.9387]], "relaxed_in": "r²SCAN+rVV10", "starting_structure": "a calculated one, made by putting other elements into a structure from the Materials Project or the Crystallography Open Database and relaxing it with the learned potential PET-OMat"}, "values": {"electron_mass_mₑ": 0.22, "electron_masses_by_direction_mₑ": {"along b": 0.12, "at 3° from a": 0.21, "at 3° from the normal to the ab plane": 1.7}, "electron_density_of_states_mass_mₑ": 0.32, "effective_density_of_conduction_states_at_300_K_per_cm3": 4.6e+18, "conduction_bottom_at": "zone-boundary point k = (1, 0, 0)", "distance_to_the_next_conduction_band_eV": 0.5, "hole_mass_mₑ": 0.51, "hole_masses_by_direction_mₑ": {"along b": 0.31, "along a": 0.44, "normal to the ab plane": 3.0}, "hole_density_of_states_mass_mₑ": 0.89, "effective_density_of_valence_states_at_300_K_per_cm3": 2.1e+19, "valence_top_at": "near k = (1, 0, −0.17)", "distance_to_the_next_valence_band_eV": 0.05}, "ground_state": {"method": "r²SCAN+rVV10", "program": "dft", "energy_above_hull_meV_per_atom": 13, "magnetic_order": "none"}, "notes_on_the_results": {"on_the_method": {"known_error": "Spin–orbit coupling takes much of this crystal's gap, so these masses can be far off, which our tests don't cover."}}, "run_times": {"this_property": ["r²SCAN+rVV10 single point with band energies, 6 runs (12 atoms, 36 k-points): from 12 s (bands at 53 k-points) to 37 s (bands at 320 k-points) on 16 vCPUs, summing to 2.1 min.", "r²SCAN+rVV10 single point with band energies (12 atoms, 36 k-points, bands at 1 k-point): 16 s on 4 vCPUs (Intel Xeon).", "BoltzTraP2, band interpolation and Boltzmann transport (12 atoms, 4 bands, 592 irreducible k-points): 30 s on 4 vCPUs (AMD EPYC).", "Together these used 37 vCPU-minutes."]}}